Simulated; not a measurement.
{"series": "Capture at the (+1/0) level of Si_Ga in zinc-blende GaAs, alone and with a neighbouring defect", "what_changes": "the neighbour", "about": "These values are gathered from the members' own records, and the series may have further members that aren't given here. A pair of members is compared in the methods that have both. The methods disagree on it if two put it in opposite orders, each by more than any stated margin, and it's otherwise too close to tell if one is within that margin. Signs are counted likewise. A percentage is null where the mean size is within the margin. Agreement between methods doesn't show that they're right.", "quantities": [{"quantity": "the level above the valence band, in eV", "methods_and_checks": ["DFT, in supercells of 120 to 224 sites, with the screened hybrid HSE06, r²SCAN with 1/ε∞ of exact exchange (DD-r²SCAN), the middle-range hybrid HISS and plain r²SCAN. Each has its own band edges and its own curves, along the line between the two charges' minima. A small v is a vacancy. HSE06's levels passed their lab check, missing 55 measured ones, mostly in Si, Ge and GaN, by 0.13 eV on average (10% of the gap), while HISS's and r²SCAN's failed it. HSE06's differences within a host missed by 0.14 eV, nearly their own mean size, its only three in oxides were about 0.4 eV too shallow, and no gate oxide or silicon nitride was checked."], "members": [{"member": "Si_Ga–v_As", "note": "+1 is never the stable charge.", "DD-r²SCAN": 0.34, "HISS": 0.52}, {"member": "N_As–Si_Ga", "note": "0 is never the stable charge. Its own record has further notes.", "HSE06": 1.24, "DD-r²SCAN": 1.21, "HISS": 1.53, "r²SCAN": 0.94}, {"member": "O_As–Si_Ga", "note": "+1 is never the stable charge. Its own record has further notes. In O_As–Si_Ga(0), O has left its site.", "HSE06": 0.33, "DD-r²SCAN": 0.37, "HISS": 0.64, "r²SCAN": 0.14}, {"member": "S_As–Si_Ga", "note": "Its own record has further notes.", "HSE06": 1.02, "DD-r²SCAN": 1.08, "HISS": 1.23, "r²SCAN": 0.87}, {"member": "Si_Ga–Te_As", "note": "+1 is never the stable charge. Its own record has further notes. In Si_Ga–Te_As(0), Si has left its site.", "HSE06": 0.87, "DD-r²SCAN": 0.94, "HISS": 1.14, "r²SCAN": 0.73}]}, {"quantity": "the mean of the two charges' relaxation energies, in eV", "methods_and_checks": ["DFT, in supercells of 120 to 224 sites, with the screened hybrid HSE06, r²SCAN with 1/ε∞ of exact exchange (DD-r²SCAN), the middle-range hybrid HISS and plain r²SCAN. Each has its own band edges and its own curves, along the line between the two charges' minima. A small v is a vacancy. These missed their lab check: 20 in HSE06, mostly in GaN, were too large by 0.17 eV on average (53% of their mean), as an offset and not a factor, though changes within a host were good to 28%."], "members": [{"member": "Si_Ga–v_As", "note": "+1 is never the stable charge."}, {"member": "N_As–Si_Ga", "note": "0 is never the stable charge. Its own record has further notes."}, {"member": "O_As–Si_Ga", "note": "+1 is never the stable charge. Its own record has further notes. In O_As–Si_Ga(0), O has left its site. HSE06's, DD-r²SCAN's, HISS's and r²SCAN's rest on an extended curve."}, {"member": "S_As–Si_Ga", "note": "Its own record has further notes."}, {"member": "Si_Ga–Te_As", "note": "+1 is never the stable charge. Its own record has further notes. In Si_Ga–Te_As(0), Si has left its site. DD-r²SCAN's and r²SCAN's rest on an extended curve."}]}, {"quantity": "the classical barrier to capturing an electron, in eV, where the level is in the gap and the curves give one under 2.5", "methods_and_checks": ["DFT, in supercells of 120 to 224 sites, with the screened hybrid HSE06, r²SCAN with 1/ε∞ of exact exchange (DD-r²SCAN), the middle-range hybrid HISS and plain r²SCAN. Each has its own band edges and its own curves, along the line between the two charges' minima. A small v is a vacancy. These missed their lab check: half of 16 in HSE06 were 0.12 to 2.3 eV where the measured activation energy is under 0.09, so a high one doesn't show that the real capture is slow."], "members": [{"member": "Si_Ga–v_As", "note": "+1 is never the stable charge. HSE06's, DD-r²SCAN's, HISS's and r²SCAN's rest on an extended curve."}, {"member": "N_As–Si_Ga", "note": "0 is never the stable charge. Its own record has further notes.", "HSE06": 0.01, "DD-r²SCAN": 0.03, "r²SCAN": 0.01}, {"member": "O_As–Si_Ga", "note": "+1 is never the stable charge. Its own record has further notes. In O_As–Si_Ga(0), O has left its site.", "HSE06": 0.02, "DD-r²SCAN": 0.02, "HISS": 0.05, "r²SCAN": 0.0}, {"member": "S_As–Si_Ga", "note": "Its own record has further notes.", "HSE06": 0.0, "DD-r²SCAN": 0.01, "HISS": 0.01}, {"member": "Si_Ga–Te_As", "note": "+1 is never the stable charge. Its own record has further notes. In Si_Ga–Te_As(0), Si has left its site.", "HSE06": 0.01, "DD-r²SCAN": 0.02, "HISS": 0.0}]}, {"quantity": "the classical barrier to capturing a hole, in eV, where the level is in the gap and the curves give one under 2.5", "methods_and_checks": ["DFT, in supercells of 120 to 224 sites, with the screened hybrid HSE06, r²SCAN with 1/ε∞ of exact exchange (DD-r²SCAN), the middle-range hybrid HISS and plain r²SCAN. Each has its own band edges and its own curves, along the line between the two charges' minima. A small v is a vacancy. These missed their lab check: half of 16 in HSE06 were 0.12 to 2.3 eV where the measured activation energy is under 0.09, so a high one doesn't show that the real capture is slow."], "members": [{"member": "Si_Ga–v_As", "note": "+1 is never the stable charge. HSE06's, DD-r²SCAN's and HISS's rest on an extended curve.", "HSE06": 0.0, "DD-r²SCAN": 0.01, "HISS": 0.04, "r²SCAN": 0.01}, {"member": "N_As–Si_Ga", "note": "0 is never the stable charge. Its own record has further notes. HSE06's is over 2.5. DD-r²SCAN's and r²SCAN's rest on an extended curve."}, {"member": "O_As–Si_Ga", "note": "+1 is never the stable charge. Its own record has further notes. In O_As–Si_Ga(0), O has left its site. HSE06's and DD-r²SCAN's rest on an extended curve.", "DD-r²SCAN": 0.09}, {"member": "S_As–Si_Ga", "note": "Its own record has further notes. HSE06's, DD-r²SCAN's, HISS's and r²SCAN's rest on an extended curve.", "HSE06": 0.09}, {"member": "Si_Ga–Te_As", "note": "+1 is never the stable charge. Its own record has further notes. In Si_Ga–Te_As(0), Si has left its site."}]}]}